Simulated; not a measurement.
{"formula": "Mo2Ir3B5", "space_group": "Imm2", "property": "optical response and colour of a metal", "method": {"name": "r²SCAN", "program": "dft", "known_error": "In our tests on 21 metals, its reflectance near 633 nm missed the measured one by 4 percentage points in the median, but by 19 to 28 in copper, TiN and AuAl₂, and in an earlier test by 38 in VN."}, "notes": ["The spectrum is that of independent particles, without local fields or spin–orbit coupling. The free electrons' damping isn't calculated, but taken as 0.1 eV. The transitions between bands are smeared by 0.1 eV, and their lifetimes, which would smooth peaks and dips, are left out.", "A reflectance is a flat surface's at normal incidence, and the colour is that of its mirror reflection in daylight. They and ε are means over polarisations. The film is free-standing and has that mean ε, and the sunlight is AM1.5G. The sphere is far smaller than the wavelength, and a value for a range is a mean over photon energy.", "The lowest plasmon is taken as the first energy at which ε₁ rises through zero with an ε₂ under 2, or under 5 if that zero is sharp."], "values": {"unscreened_plasma_energy_of_free_electrons_eV": 4.1, "least_unscreened_plasma_energy_over_polarisations_eV": 3.52, "polarisation_of_plasmon_and_onset": "along c", "lowest_plasmon_eV": null, "interband_onset_eV": null, "reflectance_percent": {"450 nm": 53, "550 nm": 53, "633 nm": 54, "650 nm": 55}, "permittivity_at_633_nm": {"ε1": 4.2, "ε2": 24}, "interband_ε2": {"0.5 eV": 68, "0.75 eV": 43, "1 eV": 35, "1.25 eV": 36, "1.5 eV": 31, "2 eV": 23, "3 eV": 20, "5 eV": 13}, "colour_CIELAB": {"L*": 78, "a*": 1, "b*": 0, "C*": 1}, "sunlight_absorbed_by_an_opaque_piece_percent": 42, "daylight_through_a_10_nm_film_percent": 19, "width_of_hyperbolic_range_eV": 0.0, "absorption_of_a_small_sphere_in_water_um2_per_um3": {"400 to 700 nm": 11, "700 to 1350 nm": 4.5}, "mean_interband_ε2_from_800_to_2500_nm": 41}, "structure": {"cell": {"a": 2.884, "b": 15.646, "c": 4.699}, "sites": [["Mo", "4d", 0, 0.3484, 0], ["Ir", "2a", 0, 0, 0.4976], ["Ir", "4d", 0, 0.0941, -0.0009], ["B", "2b", 0, 0.5, 0.3402], ["B", "4d", 0, 0.2202, 0.1979], ["B", "4d", 0, 0.2211, 0.8007]], "relaxed_in": "r²SCAN", "starting_structure": "a calculated one, made by putting other elements into a structure from the Materials Project or the Crystallography Open Database and relaxing it with the learned potential PET-OMat"}, "ground_state": {"method": "r²SCAN", "program": "dft", "energy_above_hull_meV_per_atom": 0, "magnetic_order": "none"}, "notes_on_the_results": {"notes": ["The free electrons' plasma energy is 4.10 eV (4.2 along a, 3.5 along b and 4.6 along c). The plasmon is given for light polarised along c, where the crystal conducts best. That polarisation's ε₁ first rises through zero at 1.60 eV, but with an ε₂ of 17 that is too damped to count as a plasmon. That polarisation has no plasmon up to 24 eV.", "For light polarised along c, the ε₂ of the transitions between bands is already over 1 at 0.3 eV, the lowest energy that is looked at, so no onset is given.", "At 633 nm, by axis, ε is 8.7 + 25i along a, −0.98 + 24i along b and 5.0 + 21i along c. Depending on the polarisation, it reflects 54% along a, 58% along b and 51% along c, a contrast of 6 points by the unrounded values.", "The absorption of a small sphere of it in water has no strong, clear peak between 0.5 and 5 eV, but rises to 39 μm² per μm³ by 5 eV. The sphere's plasmon needs ε₁ near −3.5 and a small ε₂.", "From 3.24 eV to 6.18 eV, ε₁ is negative for one polarisation and positive for another, and that is the widest of several such stretches. But to count as hyperbolic it has to be larger in size than ε₂ in both, and no such range is 0.05 eV wide. Within that stretch it comes nearest at 5.56 eV, where ε is −1.3 + 8.5i along a, −3.2 + 11i along b and 2.8 + 10i along c."]}, "run_times": {"this_property": ["r²SCAN single point with independent-particle optics (10 atoms, 560 k-points, 61 empty bands, k·p interpolation between the k-points): 39 min on 4 vCPUs (AMD EPYC)."]}}